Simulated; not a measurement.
{"formula": "K4Sr2SiP4", "space_group": "Cc", "property": "spin–orbit splittings at the band edges", "method": {"name": "r²SCAN with spin–orbit coupling", "program": "dft", "known_error": "In our tests on 11 semiconductors with no atom heavier than tellurium, r²SCAN's split-off energies were typically 5% under the measured ones (in Carrier and Wei, arXiv:cond-mat/0403409), while its gaps are usually too narrow, and its spin splittings have had only one test against measurement (Sakano et al., arXiv:1205.3005)."}, "notes": ["The bands, and so the gap, were made self-consistent with spin–orbit coupling, with no atom moved."], "caution": "The crystal's structure or ground state is in some doubt; see the notes after the results.", "values": {"r²SCAN_gap_without_the_coupling_eV": 1.07, "r²SCAN_gap_with_the_coupling_eV": 1.07, "valence_top_at": "Γ", "conduction_bottom_at": "Γ", "valence_spin_splitting_meV": 0, "valence_spin_splitting_coefficient_α_eV_Å": "under 0.05", "conduction_spin_splitting_meV": 0, "conduction_spin_splitting_coefficient_α_eV_Å": "under 0.05"}, "structure": {"cell": {"a": 9.936, "b": 16.961, "c": 7.436, "beta": 93.21}, "sites": [["K", "4a", 0, 0.0703, 0], ["K", "4a", 0.0806, 0.2369, 0.7204], ["K", "4a", 0.0968, 0.4283, 0.5601], ["K", "4a", 0.3001, 0.3553, 0.0248], ["Sr", "4a", 0.0064, 0.2632, 0.2217], ["Sr", "4a", 0.2929, 0.0245, 0.7185], ["Si", "4a", 0.2971, 0.1648, 0.332], ["P", "4a", 0.1047, 0.0994, 0.4122], ["P", "4a", 0.2918, 0.2923, 0.43], ["P", "4a", 0.3005, 0.1589, 0.0204], ["P", "4a", 0.4832, 0.0984, 0.4566]], "relaxed_in": "r²SCAN+rVV10", "starting_structure": "a guess, made by putting other elements into another crystal's structure, and relaxing or resizing it with learned potentials"}, "ground_state": {"method": "r²SCAN+rVV10", "program": "dft", "energy_above_hull_meV_per_atom": 0, "magnetic_order": "none"}, "notes_on_the_results": {"notes": ["Without the coupling, neither edge is a threefold level that lies clear of the other bands, so no split-off energy is given.", "Spins at the valence edge: the band's two branches lie within 1 meV of each other. Near Γ they have no splitting that is linear in k, or one with a coefficient under 0.05 eV Å. The fit gives about 0.039, which is too small to be resolved here.", "Spins at the conduction edge: the band's two branches lie within 1 meV of each other. Near Γ they have no splitting that is linear in k, or one with a coefficient under 0.05 eV Å. The fit gives about 0.006, which is too small to be resolved here.", "The remaining notes are on the crystal's structure and ground state.", "At its size, the gap in r²SCAN+rVV10 is typically 20 to 40% too narrow, by our tests, and can be under half the real one."]}, "run_times": {"this_property": ["r²SCAN single point (22 atoms, 16 k-points): 34 s on 4 vCPUs (Intel Xeon).", "r²SCAN single point (22 atoms, 72 k-points): 16 s on 16 vCPUs (Intel Xeon).", "r²SCAN single point with band energies (22 atoms, 16 k-points, bands at 48 k-points): 39 s on 16 vCPUs (Intel Xeon).", "r²SCAN single point with band energies (22 atoms, 16 k-points, bands at 5 k-points): 36 s on 4 vCPUs (Intel Xeon).", "r²SCAN+SOC single point with band energies (22 atoms, 16 k-points, with a search for the band edges over many further k-points): 2.8 min on 16 vCPUs (Intel Xeon).", "Together these used 63 vCPU-minutes."]}}